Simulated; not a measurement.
{"formula": "K2NiSnO4", "space_group": "C2", "property": "band gap", "method": {"name": "HSE06, without phonons or spin–orbit coupling, but for the values that name the coupling", "program": "dft", "known_error": "In our tests on 44 magnetic insulators of 3d metals, HSE06 missed the measured gap, mostly an edge of absorption, by 0.7 eV on average, and was usually too wide."}, "notes": ["The least direct gap is taken within one spin.", "Excitations within a partly filled d shell can absorb light far below this gap.", "That is with the moments along c, and is only an estimate, since a magnet's band edges may be other states in the two methods.", "The remaining notes are on the crystal's structure and ground state.", "r²SCAN+U can choose the wrong magnetic order, or give one to a crystal that really has none."], "values": {"band_gap_eV": 2.97, "gap_type": "between opposite spins", "valence_top_at": "Γ", "conduction_bottom_at": "Γ", "least_direct_gap_eV": 3.03, "least_direct_gap_at": "Γ", "band_gap_with_spin_orbit_eV": 2.97, "sizes_of_the_largest_moments_within_atomic_spheres_μB": {"Ni": 1.66}}, "structure": {"cell": {"a": 7.994, "b": 7.349, "c": 5.916, "beta": 132.32}, "sites": [["K", "2a", 0, 0, 0], ["K", "2b", 0, 0.7385, 0.5], ["Ni", "2a", 0, 0.4829, 0], ["Sn", "2b", 0, 0.2228, 0.5], ["O", "4c", 0.1479, 0.3458, 0.8899], ["O", "4c", 0.2385, 0.0677, 0.5853]], "relaxed_in": "r²SCAN+U (U = 2.4 eV on Ni)", "starting_structure": "a calculated one from the Alexandria database"}, "ground_state": {"method": "r²SCAN+U", "program": "dft", "energy_above_hull_meV_per_atom": 95, "band_gap_eV": 2.13, "band_gap_with_spin_orbit_eV": 2.12, "magnetic_order": "ferromagnetic"}, "notes_on_the_results": {"notes": ["The valence top is in the minority spin, and the conduction bottom in the other.", "Spin–orbit coupling doesn't change the gap in r²SCAN+U on this structure, and so is taken not to change HSE06's."]}, "run_times": {"this_property": ["HSE06 single point with band energies (8 atoms, 60 k-points, bands at 5 k-points, spin-polarised): 40 s on 16 vCPUs (Intel Xeon)."]}}